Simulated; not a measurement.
{"formula": "Ca5Si2Te2", "space_group": "Cmce", "property": "refractive index and optical absorption", "method": {"name": "r²SCAN+rVV10 by independent particles, moved to HSE06's gap, without excitons, local fields, phonons or spin–orbit coupling", "program": "dft", "known_error": "In our tests on 54 crystals with direct gaps over 1.2 eV, it missed the refractive index measured below the gap by 3% on average, while Abbe numbers were about a quarter too high, and absorption near the edge was often only half the measured."}, "notes": ["If p, d or f levels of Te form a band edge, spin–orbit coupling mixes them, which can brighten a weak or forbidden transition, though not one that parity forbids.", "The onsets share the error of HSE06's gap. In our tests on 150 semiconductors to which it gave 1 to 4 eV, HSE06 missed the measured gap by 0.3 eV on average, and was up to about 1 eV too narrow in ionic ones.", "Coordinates of k are in the reciprocal axes of the conventional cell.", "The remaining notes are on the crystal's structure and ground state.", "Without spin–orbit coupling, a narrow gap in r²SCAN+rVV10 of a compound of Sb, Te, Hg or Tl can be too wide as well as too narrow."], "caution": "Some of these results are doubtful; see the notes after them.", "structure": {"cell": {"a": 15.798, "b": 7.911, "c": 7.924}, "sites": [["Ca", "4a", 0, 0, 0], ["Ca", "16g", 0.1284, 0.171, 0.3299], ["Si", "8f", 0, 0.1133, 0.6128], ["Te", "8d", 0.2059, 0, 0]], "relaxed_in": "r²SCAN+rVV10", "starting_structure": "a guess, made by putting other elements into another crystal's structure, and relaxing or resizing it with learned potentials"}, "values": {"refractive_index_at_long_wavelengths": 3.06, "electronic_permittivity": 9.37, "refractive_index_at_589_nm": 3.8, "refractive_index_at_589_nm_by_polarisation": {"along a": 3.73, "along b": 3.72, "along c": 3.96}, "birefringence_at_long_wavelengths": 0.13, "birefringence_at_589_nm": 0.232, "abbe_number": null, "onset_of_direct_absorption_at_1_per_μm_eV": 1.63, "onset_above_band_gap_eV": 0.17, "onset_of_direct_absorption_at_10_per_μm_eV": 1.8, "direct_absorption_at_589_nm_per_μm": 10, "efficiency_of_an_ideal_solar_cell_0.5_μm_thick_by_direct_absorption_percent": 26.0}, "ground_state": {"method": "r²SCAN+rVV10", "program": "dft", "energy_above_hull_meV_per_atom": 0, "magnetic_order": "none"}, "notes_on_the_results": {"notes": ["Every transition is moved up by 0.35 eV, which makes the least direct gap 1.63 eV, as in HSE06. The band gap in HSE06 is 1.46 eV, and without phonons nothing is absorbed between the two.", "The transition across r²SCAN+rVV10's least direct gap, at a point near k = (0, 0.59, 0.41), is weak: its Kane energy 2|p|²/m is 0.78 eV, as a mean over polarisations (0.00 along a, 0.98 along b and 1.4 along c). The first transition at that point whose mean Kane energy is 1 eV or more lies 1.26 eV higher.", "The polarisations' onsets lie close together: their spread, from where one reaches 1 per μm to where all do, is 0.05 eV.", "Up to 9 eV, the mean ε₂, smoothed by 0.1 eV, has peaks of 17 at 2.7 eV and 8.9 at 5.3 eV.", "Light of 589 nm lies above the direct gap, so the index there is the real part of a complex one, which we haven't tested and which can change fast with the wavelength. The mean index rises by 1.1841 from 656 to 486 nm, for an Abbe number of 2.4, which doesn't count, since the crystal absorbs at or near those wavelengths.", "Sunlight (AM1.5G) offers 30.6 mA/cm² above the band gap of 1.46 eV, of which a film 500 nm thick on a mirror, with no reflection at its front, absorbs 24.4 by direct transitions. With only the radiative loss of a perfect absorber with that gap, a film's efficiency would be 26.0%."]}, "run_times": {"this_property": ["HSE06 single point with band energies (18 atoms, 36 k-points, bands at 8 k-points): 28 s on 32 vCPUs (AMD EPYC).", "r²SCAN+rVV10 single point with independent-particle optics (18 atoms, 36 k-points, 229 bands, k·p interpolation between the k-points): 2.0 min on 4 vCPUs (AMD EPYC).", "r²SCAN+rVV10 single point with independent-particle optics (18 atoms, 36 k-points, 1 k-point for the optics, 78 empty bands): 35 s on 4 vCPUs (AMD EPYC).", "Together these used 25 vCPU-minutes."]}}